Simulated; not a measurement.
{"series": "A molecule breaks one of a surface atom's bonds (the etchant: H₂O; the proton's relay: none; the surface: Ge(100)-(2×1), with one Br on each dimer atom; the site: 1; the atom's end groups at first: Br; the kind of bond: one to the solid; the earlier steps' gas: Br₂)", "what_changes": "the number of earlier steps on that atom", "about": "These values are gathered from the members' own records, and the series may have further members that aren't given here. A pair of members is compared in the methods that have both. The methods disagree on it if two put it in opposite orders, each by more than any stated margin, and it's otherwise too close to tell if one is within that margin. Signs are counted likewise. A percentage is null where the mean size is within the margin. Agreement between methods doesn't show that they're right.", "quantities": [{"quantity": "the barrier from the lowest earlier minimum on the surface to the saddle, in eV", "methods_and_checks": [{"for": ["0, (*Ge)₂(*GeBr)GeBr, bond to *GeBr (a dimer bond)", "1, (*Ge)₂GeBr₂, bond to *Ge (a back bond)"], "about": "Plane-wave PAW DFT on slabs in VASP 6.6.1, with no zero-point terms. A learned potential proposed the structures, r²SCAN+rVV10 converged them, and any other method is a single point on those. Where 17 saddles from the same search were set against experiments, mostly for small molecules on silicon and metals, r²SCAN+rVV10's energy from the gas was off by 0.38 eV on average (70% of their mean size), and too low in 16. Against seven measured activation energies of eliminations from silanes, halodisilanes and germanes in the gas, r²SCAN+rVV10 with zero-point terms was off by 0.18 eV on average (8%), and missed our mark on the changes between like reactions (0.28 eV off, or about 100% of their mean size). On those molecules ωB97M-V (7%) and CCSD(T) (5%) met our marks. The highest step of one atom's removal didn't predict the measured activation energies of eight whole etches of Si and SiO₂, and missed our mark. Three of those, all by halogens or their atoms, had a stage for which no path to a stable product was found, and the other five were off by 0.8 eV on average (about 80%). These checks, and any counts of repeated searches, are from calculations in our DFT code, another code. The quickest 26 of 28 steps that were searched afresh in both codes had the same sort of outcome, though in one a search found only a part of the path. Their r²SCAN+rVV10 barriers and other energies differed by a mean 0.018 eV (under 2%), and by at most 0.05 eV but for two reaction energies (0.13 and 0.28 eV), whose searches probably found different products. The other 2 weren't compared. RPBE has no dispersion term, so can put a state that dispersion binds, as it does a large adsorbed molecule, far too high. The methods' agreement is therefore also counted without it. A value “on a cluster” is a hybrid's on the slab, corrected to the named method on a cluster that is cut from it, and so isn't independent of that hybrid's."}, {"for": ["2, (*Ge)GeBr₃, bond to *Ge (a back bond)"], "about": "Plane-wave PAW DFT on slabs in VASP 6.6.1, with no zero-point terms. A learned potential proposed the structures, r²SCAN+rVV10 converged them, and any other method is a single point on those. Where 17 saddles from the same search were set against experiments, mostly for small molecules on silicon and metals, r²SCAN+rVV10's energy from the gas was off by 0.38 eV on average (70% of their mean size), and too low in 16. Against seven measured activation energies of eliminations from silanes, halodisilanes and germanes in the gas, r²SCAN+rVV10 with zero-point terms was off by 0.18 eV on average (8%), and missed our mark on the changes between like reactions (0.28 eV off, or about 100% of their mean size). On those molecules ωB97M-V (7%) and CCSD(T) (5%) met our marks. The highest step of one atom's removal didn't predict the measured activation energies of eight whole etches of Si and SiO₂, and missed our mark. Three of those, all by halogens or their atoms, had a stage for which no path to a stable product was found, and the other five were off by 0.8 eV on average (about 80%). These checks, and any counts of repeated searches, are from calculations in our DFT code, another code. The quickest 26 of 28 steps that were searched afresh in both codes had the same sort of outcome, though in one a search found only a part of the path. Their r²SCAN+rVV10 barriers and other energies differed by a mean 0.018 eV (under 2%), and by at most 0.05 eV but for two reaction energies (0.13 and 0.28 eV), whose searches probably found different products. The other 2 weren't compared. RPBE has no dispersion term, so can put a state that dispersion binds, as it does a large adsorbed molecule, far too high. The methods' agreement is therefore also counted without it."}]}, {"quantity": "the largest rise on the whole way from the reactants to the products, any desorption included, in eV", "methods_and_checks": [{"for": ["0, (*Ge)₂(*GeBr)GeBr, bond to *GeBr (a dimer bond)", "1, (*Ge)₂GeBr₂, bond to *Ge (a back bond)"], "about": "Plane-wave PAW DFT on slabs in VASP 6.6.1, with no zero-point terms. A learned potential proposed the structures, r²SCAN+rVV10 converged them, and any other method is a single point on those. Where 17 saddles from the same search were set against experiments, mostly for small molecules on silicon and metals, r²SCAN+rVV10's energy from the gas was off by 0.38 eV on average (70% of their mean size), and too low in 16. Against seven measured activation energies of eliminations from silanes, halodisilanes and germanes in the gas, r²SCAN+rVV10 with zero-point terms was off by 0.18 eV on average (8%), and missed our mark on the changes between like reactions (0.28 eV off, or about 100% of their mean size). On those molecules ωB97M-V (7%) and CCSD(T) (5%) met our marks. The highest step of one atom's removal didn't predict the measured activation energies of eight whole etches of Si and SiO₂, and missed our mark. Three of those, all by halogens or their atoms, had a stage for which no path to a stable product was found, and the other five were off by 0.8 eV on average (about 80%). These checks, and any counts of repeated searches, are from calculations in our DFT code, another code. The quickest 26 of 28 steps that were searched afresh in both codes had the same sort of outcome, though in one a search found only a part of the path. Their r²SCAN+rVV10 barriers and other energies differed by a mean 0.018 eV (under 2%), and by at most 0.05 eV but for two reaction energies (0.13 and 0.28 eV), whose searches probably found different products. The other 2 weren't compared. RPBE has no dispersion term, so can put a state that dispersion binds, as it does a large adsorbed molecule, far too high. The methods' agreement is therefore also counted without it. A value “on a cluster” is a hybrid's on the slab, corrected to the named method on a cluster that is cut from it, and so isn't independent of that hybrid's."}, {"for": ["2, (*Ge)GeBr₃, bond to *Ge (a back bond)"], "about": "Plane-wave PAW DFT on slabs in VASP 6.6.1, with no zero-point terms. A learned potential proposed the structures, r²SCAN+rVV10 converged them, and any other method is a single point on those. Where 17 saddles from the same search were set against experiments, mostly for small molecules on silicon and metals, r²SCAN+rVV10's energy from the gas was off by 0.38 eV on average (70% of their mean size), and too low in 16. Against seven measured activation energies of eliminations from silanes, halodisilanes and germanes in the gas, r²SCAN+rVV10 with zero-point terms was off by 0.18 eV on average (8%), and missed our mark on the changes between like reactions (0.28 eV off, or about 100% of their mean size). On those molecules ωB97M-V (7%) and CCSD(T) (5%) met our marks. The highest step of one atom's removal didn't predict the measured activation energies of eight whole etches of Si and SiO₂, and missed our mark. Three of those, all by halogens or their atoms, had a stage for which no path to a stable product was found, and the other five were off by 0.8 eV on average (about 80%). These checks, and any counts of repeated searches, are from calculations in our DFT code, another code. The quickest 26 of 28 steps that were searched afresh in both codes had the same sort of outcome, though in one a search found only a part of the path. Their r²SCAN+rVV10 barriers and other energies differed by a mean 0.018 eV (under 2%), and by at most 0.05 eV but for two reaction energies (0.13 and 0.28 eV), whose searches probably found different products. The other 2 weren't compared. RPBE has no dispersion term, so can put a state that dispersion binds, as it does a large adsorbed molecule, far too high. The methods' agreement is therefore also counted without it."}]}, {"quantity": "the saddle's energy from the gas, in eV", "methods_and_checks": [{"for": ["0, (*Ge)₂(*GeBr)GeBr, bond to *GeBr (a dimer bond)", "1, (*Ge)₂GeBr₂, bond to *Ge (a back bond)"], "about": "Plane-wave PAW DFT on slabs in VASP 6.6.1, with no zero-point terms. A learned potential proposed the structures, r²SCAN+rVV10 converged them, and any other method is a single point on those. Where 17 saddles from the same search were set against experiments, mostly for small molecules on silicon and metals, r²SCAN+rVV10's energy from the gas was off by 0.38 eV on average (70% of their mean size), and too low in 16. Against seven measured activation energies of eliminations from silanes, halodisilanes and germanes in the gas, r²SCAN+rVV10 with zero-point terms was off by 0.18 eV on average (8%), and missed our mark on the changes between like reactions (0.28 eV off, or about 100% of their mean size). On those molecules ωB97M-V (7%) and CCSD(T) (5%) met our marks. The highest step of one atom's removal didn't predict the measured activation energies of eight whole etches of Si and SiO₂, and missed our mark. Three of those, all by halogens or their atoms, had a stage for which no path to a stable product was found, and the other five were off by 0.8 eV on average (about 80%). These checks, and any counts of repeated searches, are from calculations in our DFT code, another code. The quickest 26 of 28 steps that were searched afresh in both codes had the same sort of outcome, though in one a search found only a part of the path. Their r²SCAN+rVV10 barriers and other energies differed by a mean 0.018 eV (under 2%), and by at most 0.05 eV but for two reaction energies (0.13 and 0.28 eV), whose searches probably found different products. The other 2 weren't compared. RPBE has no dispersion term, so can put a state that dispersion binds, as it does a large adsorbed molecule, far too high. The methods' agreement is therefore also counted without it. A value “on a cluster” is a hybrid's on the slab, corrected to the named method on a cluster that is cut from it, and so isn't independent of that hybrid's."}, {"for": ["2, (*Ge)GeBr₃, bond to *Ge (a back bond)"], "about": "Plane-wave PAW DFT on slabs in VASP 6.6.1, with no zero-point terms. A learned potential proposed the structures, r²SCAN+rVV10 converged them, and any other method is a single point on those. Where 17 saddles from the same search were set against experiments, mostly for small molecules on silicon and metals, r²SCAN+rVV10's energy from the gas was off by 0.38 eV on average (70% of their mean size), and too low in 16. Against seven measured activation energies of eliminations from silanes, halodisilanes and germanes in the gas, r²SCAN+rVV10 with zero-point terms was off by 0.18 eV on average (8%), and missed our mark on the changes between like reactions (0.28 eV off, or about 100% of their mean size). On those molecules ωB97M-V (7%) and CCSD(T) (5%) met our marks. The highest step of one atom's removal didn't predict the measured activation energies of eight whole etches of Si and SiO₂, and missed our mark. Three of those, all by halogens or their atoms, had a stage for which no path to a stable product was found, and the other five were off by 0.8 eV on average (about 80%). These checks, and any counts of repeated searches, are from calculations in our DFT code, another code. The quickest 26 of 28 steps that were searched afresh in both codes had the same sort of outcome, though in one a search found only a part of the path. Their r²SCAN+rVV10 barriers and other energies differed by a mean 0.018 eV (under 2%), and by at most 0.05 eV but for two reaction energies (0.13 and 0.28 eV), whose searches probably found different products. The other 2 weren't compared. RPBE has no dispersion term, so can put a state that dispersion binds, as it does a large adsorbed molecule, far too high. The methods' agreement is therefore also counted without it."}]}, {"quantity": "the adsorption energy, in eV", "methods_and_checks": [{"for": ["0, (*Ge)₂(*GeBr)GeBr, bond to *GeBr (a dimer bond)", "1, (*Ge)₂GeBr₂, bond to *Ge (a back bond)"], "about": "Plane-wave PAW DFT on slabs in VASP 6.6.1, with no zero-point terms. A learned potential proposed the structures, r²SCAN+rVV10 converged them, and any other method is a single point on those. Where 17 saddles from the same search were set against experiments, mostly for small molecules on silicon and metals, r²SCAN+rVV10's energy from the gas was off by 0.38 eV on average (70% of their mean size), and too low in 16. Against seven measured activation energies of eliminations from silanes, halodisilanes and germanes in the gas, r²SCAN+rVV10 with zero-point terms was off by 0.18 eV on average (8%), and missed our mark on the changes between like reactions (0.28 eV off, or about 100% of their mean size). On those molecules ωB97M-V (7%) and CCSD(T) (5%) met our marks. The highest step of one atom's removal didn't predict the measured activation energies of eight whole etches of Si and SiO₂, and missed our mark. Three of those, all by halogens or their atoms, had a stage for which no path to a stable product was found, and the other five were off by 0.8 eV on average (about 80%). These checks, and any counts of repeated searches, are from calculations in our DFT code, another code. The quickest 26 of 28 steps that were searched afresh in both codes had the same sort of outcome, though in one a search found only a part of the path. Their r²SCAN+rVV10 barriers and other energies differed by a mean 0.018 eV (under 2%), and by at most 0.05 eV but for two reaction energies (0.13 and 0.28 eV), whose searches probably found different products. The other 2 weren't compared. RPBE has no dispersion term, so can put a state that dispersion binds, as it does a large adsorbed molecule, far too high. The methods' agreement is therefore also counted without it. A value “on a cluster” is a hybrid's on the slab, corrected to the named method on a cluster that is cut from it, and so isn't independent of that hybrid's."}, {"for": ["2, (*Ge)GeBr₃, bond to *Ge (a back bond)"], "about": "Plane-wave PAW DFT on slabs in VASP 6.6.1, with no zero-point terms. A learned potential proposed the structures, r²SCAN+rVV10 converged them, and any other method is a single point on those. Where 17 saddles from the same search were set against experiments, mostly for small molecules on silicon and metals, r²SCAN+rVV10's energy from the gas was off by 0.38 eV on average (70% of their mean size), and too low in 16. Against seven measured activation energies of eliminations from silanes, halodisilanes and germanes in the gas, r²SCAN+rVV10 with zero-point terms was off by 0.18 eV on average (8%), and missed our mark on the changes between like reactions (0.28 eV off, or about 100% of their mean size). On those molecules ωB97M-V (7%) and CCSD(T) (5%) met our marks. The highest step of one atom's removal didn't predict the measured activation energies of eight whole etches of Si and SiO₂, and missed our mark. Three of those, all by halogens or their atoms, had a stage for which no path to a stable product was found, and the other five were off by 0.8 eV on average (about 80%). These checks, and any counts of repeated searches, are from calculations in our DFT code, another code. The quickest 26 of 28 steps that were searched afresh in both codes had the same sort of outcome, though in one a search found only a part of the path. Their r²SCAN+rVV10 barriers and other energies differed by a mean 0.018 eV (under 2%), and by at most 0.05 eV but for two reaction energies (0.13 and 0.28 eV), whose searches probably found different products. The other 2 weren't compared. RPBE has no dispersion term, so can put a state that dispersion binds, as it does a large adsorbed molecule, far too high. The methods' agreement is therefore also counted without it."}], "members": [{"member": "0, (*Ge)₂(*GeBr)GeBr, bond to *GeBr (a dimer bond)", "r²SCAN+rVV10": -0.51, "HSE06-D3(BJ)": -0.43, "rev-vdW-DF2": -0.47, "RPBE": 0.15, "ωB97M-V on a cluster": -0.46}, {"member": "1, (*Ge)₂GeBr₂, bond to *Ge (a back bond)", "note": "Its own record lists a doubt. One of its site's halogens bridges two atoms. Its path starts after some of the surface's atoms have changed their bonds, whose barrier wasn't calculated. Its layer is crowded, and the value includes that strain or its relief.", "r²SCAN+rVV10": -0.35, "HSE06-D3(BJ)": -0.26, "rev-vdW-DF2": -0.28, "RPBE": 0.39, "ωB97M-V on a cluster": -0.26}, {"member": "2, (*Ge)GeBr₃, bond to *Ge (a back bond)", "note": "Its own record lists a doubt. Earlier steps left its group in a pit, and the value includes the relief of any strain there. Its layer is crowded, and the value includes that strain or its relief.", "r²SCAN+rVV10": -0.24, "HSE06-D3(BJ)": -0.21, "rev-vdW-DF2": -0.22, "RPBE": 0.0}], "agreement": {"margin": 0.03, "all methods but RPBE and ωB97M-V on a cluster": {"on_each_member's_sign": {"agree": 3, "disagree": 0}, "on_each_pair's_order": {"agree": 3, "disagree": 0}}, "all methods": {"on_each_member's_sign": {"agree": 0, "disagree": 2, "too_close_to_tell": 1}, "on_each_pair's_order": {"agree": 1, "disagree": 2}}, "HSE06-D3(BJ) against r²SCAN+rVV10": {"on_each_member's_sign": {"agree": 3, "disagree": 0}, "on_each_pair's_order": {"agree": 3, "disagree": 0}, "mean_difference": 0.0667, "mean_absolute_difference_as_percent_of_the_mean_size": 18.2, "mean_absolute_difference_in_changes_between_members_as_percent_of_their_mean_size": 22.2}, "rev-vdW-DF2 against r²SCAN+rVV10": {"on_each_member's_sign": {"agree": 3, "disagree": 0}, "on_each_pair's_order": {"agree": 3, "disagree": 0}, "mean_difference": 0.0433, "mean_absolute_difference_as_percent_of_the_mean_size": 11.8, "mean_absolute_difference_in_changes_between_members_as_percent_of_their_mean_size": 18.5}, "RPBE against r²SCAN+rVV10": {"on_each_member's_sign": {"agree": 0, "disagree": 2, "too_close_to_tell": 1}, "on_each_pair's_order": {"agree": 1, "disagree": 2}, "mean_difference": 0.547, "mean_absolute_difference_as_percent_of_the_mean_size": 149.1, "mean_absolute_difference_in_changes_between_members_as_percent_of_their_mean_size": 185.2}, "ωB97M-V on a cluster against r²SCAN+rVV10": {"on_each_member's_sign": {"agree": 2, "disagree": 0}, "on_each_pair's_order": {"agree": 1, "disagree": 0}, "mean_difference": 0.07, "mean_absolute_difference_as_percent_of_the_mean_size": 16.3, "mean_absolute_difference_in_changes_between_members_as_percent_of_their_mean_size": 25.0}}}, {"quantity": "the reaction energy, in eV", "methods_and_checks": [{"for": ["0, (*Ge)₂(*GeBr)GeBr, bond to *GeBr (a dimer bond)", "1, (*Ge)₂GeBr₂, bond to *Ge (a back bond)"], "about": "Plane-wave PAW DFT on slabs in VASP 6.6.1, with no zero-point terms. A learned potential proposed the structures, r²SCAN+rVV10 converged them, and any other method is a single point on those. Where 17 saddles from the same search were set against experiments, mostly for small molecules on silicon and metals, r²SCAN+rVV10's energy from the gas was off by 0.38 eV on average (70% of their mean size), and too low in 16. Against seven measured activation energies of eliminations from silanes, halodisilanes and germanes in the gas, r²SCAN+rVV10 with zero-point terms was off by 0.18 eV on average (8%), and missed our mark on the changes between like reactions (0.28 eV off, or about 100% of their mean size). On those molecules ωB97M-V (7%) and CCSD(T) (5%) met our marks. The highest step of one atom's removal didn't predict the measured activation energies of eight whole etches of Si and SiO₂, and missed our mark. Three of those, all by halogens or their atoms, had a stage for which no path to a stable product was found, and the other five were off by 0.8 eV on average (about 80%). These checks, and any counts of repeated searches, are from calculations in our DFT code, another code. The quickest 26 of 28 steps that were searched afresh in both codes had the same sort of outcome, though in one a search found only a part of the path. Their r²SCAN+rVV10 barriers and other energies differed by a mean 0.018 eV (under 2%), and by at most 0.05 eV but for two reaction energies (0.13 and 0.28 eV), whose searches probably found different products. The other 2 weren't compared. RPBE has no dispersion term, so can put a state that dispersion binds, as it does a large adsorbed molecule, far too high. The methods' agreement is therefore also counted without it. A value “on a cluster” is a hybrid's on the slab, corrected to the named method on a cluster that is cut from it, and so isn't independent of that hybrid's."}, {"for": ["2, (*Ge)GeBr₃, bond to *Ge (a back bond)"], "about": "Plane-wave PAW DFT on slabs in VASP 6.6.1, with no zero-point terms. A learned potential proposed the structures, r²SCAN+rVV10 converged them, and any other method is a single point on those. Where 17 saddles from the same search were set against experiments, mostly for small molecules on silicon and metals, r²SCAN+rVV10's energy from the gas was off by 0.38 eV on average (70% of their mean size), and too low in 16. Against seven measured activation energies of eliminations from silanes, halodisilanes and germanes in the gas, r²SCAN+rVV10 with zero-point terms was off by 0.18 eV on average (8%), and missed our mark on the changes between like reactions (0.28 eV off, or about 100% of their mean size). On those molecules ωB97M-V (7%) and CCSD(T) (5%) met our marks. The highest step of one atom's removal didn't predict the measured activation energies of eight whole etches of Si and SiO₂, and missed our mark. Three of those, all by halogens or their atoms, had a stage for which no path to a stable product was found, and the other five were off by 0.8 eV on average (about 80%). These checks, and any counts of repeated searches, are from calculations in our DFT code, another code. The quickest 26 of 28 steps that were searched afresh in both codes had the same sort of outcome, though in one a search found only a part of the path. Their r²SCAN+rVV10 barriers and other energies differed by a mean 0.018 eV (under 2%), and by at most 0.05 eV but for two reaction energies (0.13 and 0.28 eV), whose searches probably found different products. The other 2 weren't compared. RPBE has no dispersion term, so can put a state that dispersion binds, as it does a large adsorbed molecule, far too high. The methods' agreement is therefore also counted without it."}], "members": [{"member": "0, (*Ge)₂(*GeBr)GeBr, bond to *GeBr (a dimer bond)", "note": "It's to the lowest product found. The path's own is +1.02 eV in r²SCAN+rVV10. ", "r²SCAN+rVV10": 0.11, "HSE06-D3(BJ)": 0.24, "rev-vdW-DF2": 0.2, "RPBE": 0.89}, {"member": "1, (*Ge)₂GeBr₂, bond to *Ge (a back bond)", "note": "Its own record lists a doubt. One of its site's halogens bridges two atoms. Its path starts after some of the surface's atoms have changed their bonds, whose barrier wasn't calculated. Its layer is crowded, and the value includes that strain or its relief. It's to the lowest product found. The path's own is -0.50 eV in r²SCAN+rVV10. The lowest product also has Ge52–Br81 parted, which its energy includes. ", "r²SCAN+rVV10": -0.62, "HSE06-D3(BJ)": -0.45, "rev-vdW-DF2": -0.31, "RPBE": 0.15}, {"member": "2, (*Ge)GeBr₃, bond to *Ge (a back bond)", "note": "Its own record lists a doubt. Earlier steps left its group in a pit, and the value includes the relief of any strain there. Its layer is crowded, and the value includes that strain or its relief.", "r²SCAN+rVV10": -1.83, "HSE06-D3(BJ)": -1.38, "rev-vdW-DF2": -1.33, "RPBE": -3.45}], "agreement": {"margin": 0.03, "all methods but RPBE": {"on_each_member's_sign": {"agree": 3, "disagree": 0}, "on_each_pair's_order": {"agree": 3, "disagree": 0}}, "all methods": {"on_each_member's_sign": {"agree": 2, "disagree": 1}, "on_each_pair's_order": {"agree": 3, "disagree": 0}}, "HSE06-D3(BJ) against r²SCAN+rVV10": {"on_each_member's_sign": {"agree": 3, "disagree": 0}, "on_each_pair's_order": {"agree": 3, "disagree": 0}, "mean_difference": 0.25, "mean_absolute_difference_as_percent_of_the_mean_size": 29.3, "mean_absolute_difference_in_changes_between_members_as_percent_of_their_mean_size": 16.5}, "rev-vdW-DF2 against r²SCAN+rVV10": {"on_each_member's_sign": {"agree": 3, "disagree": 0}, "on_each_pair's_order": {"agree": 3, "disagree": 0}, "mean_difference": 0.3, "mean_absolute_difference_as_percent_of_the_mean_size": 35.2, "mean_absolute_difference_in_changes_between_members_as_percent_of_their_mean_size": 21.1}, "RPBE against r²SCAN+rVV10": {"on_each_member's_sign": {"agree": 2, "disagree": 1}, "on_each_pair's_order": {"agree": 3, "disagree": 0}, "mean_difference": -0.0233, "mean_absolute_difference_as_percent_of_the_mean_size": 123.8, "mean_absolute_difference_in_changes_between_members_as_percent_of_their_mean_size": 123.7}}}]}